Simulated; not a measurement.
{"step": "NiCp(NO)* → Ni(NO)* + (Cp)*", "covered_by": "CH3*, 6 in the cell, or 5.2 a nm²", "abbreviations": {"Cp": "cyclopentadienyl, C5H5"}, "face": "NiSi₂(111)", "about": "Part of a network of reactions for the thermal atomic layer deposition of NiSi2 on itself. The slab was cut from the crystal at rev-vdW-DF2's lattice (a = 5.437 Å), and is 10.9 Å thick, with its lowest 50% of atoms held and Si outermost. In rev-vdW-DF2 it had the lowest surface energy of 18 endings of 9 low-index faces that aren't polar, each in its smallest cell, at chemical potentials midway between those of the film's equilibria with its two neighbouring solids. In rev-vdW-DF2's tests of this slab with Cl, CO and an adatom, a finer k-mesh than the energies' moved an energy of adsorption by up to 0.02 eV (2.5%), a wider cell (where the site was the same) by 0.009 eV (1.1%), and more held layers by 0.01 eV (1.2%), where the percentages are of those energies' mean size.", "method": "Plane-wave PAW DFT in our DFT code. rev-vdW-DF2 made the structures and vibrations, from starts that learned potentials proposed, and r²SCAN+rVV10, optB88-vdW and RPBE are single points on those structures. optB88-vdW is close kin to rev-vdW-DF2, so their agreement shows little. RPBE has no dispersion, so it binds large fragments too weakly, to the slab and to each other. A star marks what is adsorbed. Energies are electronic, with no zero-point energy unless they say so. PET-MAD ran with D3 dispersion. The slab is Ni36Si72, with its lowest 54 atoms held, in a cell of 1.15 nm² by 30 Å, with a dipole correction. Its k-mesh is 2×2 shifted for structures and 3×3 shifted for energies, which are extrapolated from a Gaussian smearing of 0.2 eV. Each energy had a search for lower electronic states. rev-vdW-DF2's also tested for a magnet, and the other methods have spin only where it found one. In a bond or a structure the slab's atoms are marked (s) and the layer's (l), and z is from the slab's highest atom under the layer alone. Atoms count as bonded within 1.22 times the sum of their covalent radii plus 0.1 Å, and hollows of different stacking aren't told apart. Wavenumbers are with the slab held still, so by the reduced mass the stretch of a bond to one of its atoms is too low, by up to about half where that atom is much the lighter. The layer is held still too, so the stretch of a heavy atom's bond to one of its light atoms can be several times too low. The layer's copies are spectators, and whatever the equation names is added to them. Every structure has that same count, which stay whole on the slab but are arranged anew, and its energy is taken against the layer alone, as its own search arranged it, which needn't be the lowest way. What is added can squeeze the spectators into the rest of a small cell, which can cost more than on a wide face at this coverage. Only a metal atom that is added, bare or in a complex, may bond to spectators, and not if one of its ligands is their like. Any other bond to one counts as another species, and so as another step. Whether such a layer would form, or last at a process's temperature, isn't tested here. Each reactant and product is at its lowest found, in a cell of its own with the whole layer. But NiCp(NO)* was sought by landing the free molecule, so a lower form may lie behind a barrier. A path may pass through such a form, and the values still count from the given one.", "the_layer_alone_in_rev-vdW-DF2": {"copies_by_their_bonds": {"C to 1 Si": 6}}, "search": "The learned potential PET-MAD began 32 scans, tried tops in 96 further arrangements of the spectators, and refined the lowest. A further search put DFT's top on the clean face among the spectators. DFT tried only the lowest few paths, and a lower one may exist. Moves between sites, of the spectators too, are taken to be faster than the step.", "known_errors": ["Against 15 barriers of small molecules on Ru, Rh, Ir and NiAl, derived from measurements (three are those of functionals that match molecular beams, one of them RPBE), the mean absolute error was 0.41 eV (46% of the mean size) in rev-vdW-DF2, 0.50 (55%) in r²SCAN+rVV10, 0.35 (39%) in optB88-vdW and 0.16 (18%) in RPBE. On average rev-vdW-DF2 put the 7 from the gas 0.56 eV (77%) too low, the 5 splittings on the surface 0.29 eV (31%) too low and the 3 recombinations 0.28 eV (22%) too high. In rev-vdW-DF2, 29 differences between them of over 0.2 eV (0.87 on average) were 58% off, and 86% had the right sign. So rev-vdW-DF2 missed our pass mark (0.2 eV and 25%, with differences under 50% off and 85% right in sign). RPBE met it. Trends between faces are barely tested. No measured case had a halogen, a precursor or a large ligand, or was on Mo or a silicide.", "In all 26 whole reactions that were checked against tabulated enthalpies (of metal halides, carbonyls and RuO₄), all four methods put the way from the gaseous precursor to the film too far uphill, by a mean 1.6 to 1.9 eV a molecule (47% to 57% of the mean size). Their spread doesn't show this error, and how it's shared among the steps is unknown.", "That check is of clean faces. Among spectators only two values were checked, water's binding among O on Ru and CO's barrier to burning among O on Rh (with 0.44 of a layer, against the measured 0.5), and the mean absolute error was 0.18 eV (20% of the mean size) in rev-vdW-DF2, 0.33 (37%) in r²SCAN+rVV10, 0.18 (21%) in optB88-vdW and 0.27 (30%) in RPBE. These are too few for a pass.", "A lower arrangement may exist. A fragment that is no step's reactant has seldom had such a start.", "Of 161 random states and tops on covered faces, a search twice as long from another seed found one lower by over 0.1 eV for 29 (18%), by 1.12 eV at most, and only a higher one for 25. It found one for 1 of the 2 that had none.", "In 14 random cases with no spin in the narrower cells, VASP's r²SCAN+rVV10 gave the saddles' heights over their two ends within 0.008 eV of this program's on average (1.0% of their mean size), and 0.04 eV at worst."], "outcome": "The top is a saddle that was converged on DFT's forces, with a negative curvature along its mode. DFT relaxations from its two sides gave the structures before and after it. Those could stop at 0.05 eV/Å, so either may be a shelf and no true minimum.", "top_above_the_reactants_eV": {"covered": {"rev-vdW-DF2": 1.12, "r²SCAN+rVV10": 1.32, "optB88-vdW": 1.19, "RPBE": 1.23, "range": "0.20 eV, 16% of their mean size (0.20 eV without RPBE)"}, "clean": {"rev-vdW-DF2": 0.23, "r²SCAN+rVV10": 0.38, "optB88-vdW": 0.29, "RPBE": 0.17}}, "top_above_the_free_molecule_eV": {"covered": {"rev-vdW-DF2": 0.11, "r²SCAN+rVV10": -0.01, "optB88-vdW": -0.03, "RPBE": 2.04, "range": "2.07 eV, 378% of their mean size (0.14 eV without RPBE)", "signs": "too near zero to tell"}, "clean": {"rev-vdW-DF2": -1.31, "r²SCAN+rVV10": -1.46, "optB88-vdW": -1.43, "RPBE": -0.02}}, "rise_of_the_top_from_the_clean_face_eV": {"rev-vdW-DF2": 1.42, "r²SCAN+rVV10": 1.45, "optB88-vdW": 1.4, "RPBE": 2.06, "range": "0.66 eV, 42% of their mean size (0.05 eV without RPBE)", "signs": "agree"}, "entrance": "PET-MAD pressed the molecule through the layer onto the slab and lifted it off in several ways, and DFT relaxed only the highest point of the lowest one or two, with the height of its centre held and springs that keep its bonds from stretching far, which can raise it. A point whose layer then moved by over 0.8 Å is passed over, so the easiest way in may be lower. It lay 3.0 Å from the slab, and at -0.28 eV against the free molecule in rev-vdW-DF2. So no clear barrier over the gas was seen, but the potential may hide one further in. The layer moved by up to 0.5 Å in that relaxation, so a point further in may lie higher.", "rates": {"about": "By transition-state theory, at kT/h over the highest in free energy of the top and the two sides, with no tunnelling, diffusion or count of equivalent paths. Where two fragments meet, a constant is per site, and is to be multiplied by both coverages. The adsorbate's atoms vibrate harmonically on a rigid slab, with imaginary modes and those under 50 cm⁻¹ raised to that, which understates the entropy of what is loosely bound. They leave out the layer's own vibrations and the entropy of its arrangements. The products apart have no energy here, so no rise to them is counted.", "°C": [200, 300, 400], "forward": {"rev-vdW-DF2_zero_point_change_to_the_top_eV": -0.03, "rev-vdW-DF2_prefactor_over_the_top_at_300_°C_per_s": "1.7e+13", "log10_rate_constant_per_s": {"rev-vdW-DF2": [1.5, 3.6, 5.1], "r²SCAN+rVV10": [-0.6, 1.8, 3.5], "optB88-vdW": [0.8, 3.0, 4.6], "RPBE": [0.3, 2.6, 4.2], "range": [2.1, 1.8, 1.6], "range_without_RPBE": [2.1, 1.8, 1.6]}}, "from_the_gas": {"about": "Of an ideal gas that is trapped at every collision, and then either leaves or takes this step, on 15 sites a nm². It assumes a free way to where the path begins, which may be a ready hole in the layer, so the real chance may be orders of magnitude lower.", "collisions_per_site_and_s_at_10_Pa": [6500.0, 5900.0, 5500.0], "log10_chance_per_collision_if_the_way_in_is_free": {"rev-vdW-DF2": [-5.9, -5.6, -5.4], "r²SCAN+rVV10": [-4.6, -4.6, -4.5], "optB88-vdW": [-4.4, -4.4, -4.3], "RPBE": [-26.4, -22.5, -19.8], "range": [22.0, 18.1, 15.5], "range_without_RPBE": [1.5, 1.2, 1.1]}}}, "in_rev-vdW-DF2": {"apart": {"NiCp(NO)*": "Ni to 1 Si; N to 1 Ni and 1 Si; O to 1 Si", "(Cp)*": "C to 1 Si"}, "along_the_path": {"before": {"eV_against_the_top_on_the_structures_mesh": -0.22, "parting_Ni1–C4_Å": 2.08, "bonded": "Ni to 1 Ni and 2 Si; C to 1 Si; N to 1 Si"}, "top": {"eV_against_the_top_on_the_structures_mesh": 0.0, "parting_Ni1–C4_Å": 2.38, "bonded": "Ni to 1 Ni and 3 Si; C to 1 Si; N to 1 Si"}, "after": {"eV_against_the_top_on_the_structures_mesh": -0.62, "parting_Ni1–C4_Å": 4.25, "bonded": "Ni to 3 Ni and 4 Si; C to 1 Si; N to 1 Si"}}, "at_the_top": {"bonds_to_the_slab_Å": {"Ni1–Si(s)": [2.17, 2.58, 2.63], "Ni1–Ni(s)": [2.57], "C10–Si(s)": [2.04], "N12–Si(s)": [1.89]}, "own_bonds_Å": {"C2–C4": 1.39, "C4–C6": 1.46, "C6–C8": 1.36, "C2–C10": 1.49, "C8–C10": 1.48, "Ni1–N12": 1.86, "N12–O13": 1.24}, "bader_charge_e": -1.36, "bader_charges_e": {"Ni1": 0.13, "C2": -0.08, "C4": -0.1, "C6": -0.02, "C8": -0.05, "C10": -0.49, "N12": -0.5, "O13": -0.47}, "work_function_eV": {"the_layer_alone": 4.17, "with_it": 4.21}, "wavenumbers_cm-1": "94i 48 66 110 115 148 166 182 224 231 240 351 373 541 557 620 728 749 787 805 839 886 920 946 989 1016 1064 1092 1202 1260 1342 1353 1398 1515 2983 3082 3120 3123 3144", "to_the_nearest_spectators_Å": ["H11–H(l) 1.97", "H9–H(l) 1.97", "H11–H(l) 2.08"], "structure_Å": "Ni1 0.00 0.00 1.03; C2 2.34 -0.32 2.22; H3 2.78 0.64 1.97; C4 1.22 -0.51 3.02; H5 0.61 0.28 3.47; C6 1.22 -1.90 3.45; H7 0.49 -2.33 4.14; C8 2.28 -2.55 2.90; H9 2.58 -3.58 3.07; C10 3.04 -1.62 2.03; H11 4.12 -1.56 2.27; N12 -1.67 0.60 1.61; O13 -2.07 0.93 2.74; Si(s) -0.69 -0.11 -1.50; Ni(s) 1.20 -1.24 -0.87; Si(s) -0.70 -2.30 0.10; Si(s) 1.46 1.07 -0.16; Si(s) 3.15 -2.23 0.09; Si(s) -2.52 0.95 -0.04; H(l) 5.03 0.17 2.40; H(l) 1.22 -4.81 2.34; H(l) 5.89 -2.65 2.19"}}, "notes": ["In RPBE the reactant lies above the free molecule at this structure, so barriers and rates from that state mean little there."], "run_times": ["a search for a fragment's layers with the learned potential PET-MAD (180 atoms): 7,710 s on 16 vCPUs (AMD EPYC).", "anneals by molecular dynamics, and relaxations with a learned potential, and not DFT (132 atoms): 97 s on one shared H100.", "relaxations with a learned potential, and not DFT (132 atoms): 1 s on one shared H100.", "rev-vdW-DF2 relaxation of a slab in our DFT code, 4 runs (132 atoms): 87 to 246 s each on 16 vCPUs (AMD EPYC, Intel Xeon).", "rev-vdW-DF2 single point on a slab in our DFT code, with a search for lower electronic states, 4 runs (132 to 145 atoms): 112 to 575 s each on 16 vCPUs (AMD EPYC, Intel Xeon).", "a search for a fragment's poses with the learned potential PET-MAD (121 atoms): 2,072 s on 16 vCPUs (Intel Xeon).", "a search for a step's saddles with the learned potential PET-MAD, 3 runs (121 to 145 atoms): 2,408 to 5,353 s each on 16 vCPUs (AMD EPYC, Intel Xeon).", "a search for a fragment's poses among spectators with the learned potential PET-MAD (145 atoms): 1,542 s on 16 vCPUs (AMD EPYC).", "rev-vdW-DF2 search for a saddle and its ends in our DFT code, with the learned potential PET-MAD choosing the steps, 2 runs (145 atoms): 887 to 2,641 s each on 16 vCPUs (Intel Xeon).", "r²SCAN+rVV10 single point on a slab in our DFT code, with a search for lower electronic states, 2 runs (132 to 145 atoms): 295 to 450 s each on 16 vCPUs (Intel Xeon).", "optB88-vdW single point on a slab in our DFT code, with a search for lower electronic states, 2 runs (132 to 145 atoms): 56 to 144 s each on 16 vCPUs (AMD EPYC, Intel Xeon).", "RPBE single point on a slab in our DFT code, with a search for lower electronic states, 2 runs (132 to 145 atoms): 96 to 104 s each on 16 vCPUs (Intel Xeon).", "rev-vdW-DF2 force constants of an adsorbate by finite differences in our DFT code, 3 runs (145 atoms): 468 to 1,037 s each on 16 vCPUs (AMD EPYC, Intel Xeon)."]}